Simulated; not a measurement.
{"formula": "LaAg2Sn2", "space_group": "C2/m", "property": "Bader charges", "method": {"name": "r²SCAN, with Bader's analysis of the density", "program": "our DFT code", "known_error": "In our tests on over 100 crystals, our DFT code's and VASP's mean charges of an element differed by 0.01 e in the median, and by about 0.3 e at most, in perchlorates, where our DFT code's match a calculation with all the electrons."}, "notes": ["Sites are numbered by element in the order of the structure's list, and are given only where an element's atoms differ by 0.05 e or more.", "A Bader charge is not an oxidation state: in a salt it's usually smaller, and in an alloy it also counts how the atoms share the space.", "Our own script averages the atoms' charges, and gives any maximum of the density on a bond between two like atoms of a non-metal or metalloid to those atoms.", "Electrons between the atoms, as in an electride, count as an atom's unless the density has a maximum there.", "The values leave out spin–orbit coupling."], "caution": "The crystal's structure or ground state is in some doubt; see the notes after the results.", "values": {"mean_charges_e": {"La": 1.49, "Ag": -0.37, "Sn": -0.37}, "charges_of_unlike_sites_e": {"Ag1": -0.42, "Ag2": -0.33, "Sn1": -0.18, "Sn2": -0.56}, "mean_basin_volumes_Å3": {"La": 24.4, "Ag": 21.7, "Sn": 27.5}}, "structure": {"cell": {"a": 11.775, "b": 4.706, "c": 9.645, "beta": 113.03}, "sites": [["La", "4i", 0.1909, 0, 0.1843], ["Ag", "4i", 0.0712, 0, 0.7626], ["Ag", "4i", 0.438, 0, 0.6082], ["Sn", "4i", 0.1693, 0, 0.5411], ["Sn", "4i", 0.4222, 0, 0.078]], "relaxed_in": "r²SCAN", "starting_structure": "a calculated one from the Alexandria database"}, "ground_state": {"method": "r²SCAN", "program": "our DFT code", "energy_above_hull_meV_per_atom": 32, "magnetic_order": "none"}, "notes_on_the_results": {"notes": ["The remaining notes are on the crystal's structure and ground state.", "Another structure of this formula, one built by analogy with a form of LaAg₂Ge₂, in space group I4/mmm, lies 32 meV per atom below the crystal."]}, "run_times": {"this_property": ["Our DFT code, r²SCAN single point with Bader charges (10 atoms, 480 k-points): 35 s on 16 vCPUs (Intel Xeon)."]}}